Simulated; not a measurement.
{"formula": "In2CrTiF8", "space_group": "P-1", "property": "surface energy and band edges", "of": {"face": "(-1 1 1)", "termination": "F, with F at 0.35 Å and F at 0.85 Å beneath it as cut"}, "method": {"name": "r²SCAN+U+rVV10 (U = 1 eV on Cr and 1.4 eV on Ti) on a slab, with HSE06 for the band edges that are marked so", "program": "dft", "known_error": "Magnets with a gap are untested, and on ten faces of other crystals ionisation energies were on average 0.8 eV too low in r²SCAN and 0.4 eV off in HSE06, and up to 1.7 and 1.1 too low. No slab in those tests had a U."}, "notes": ["The slab was started in the crystal's magnetic order, and no other was tried at the face.", "The band edges are the crystal's own, and leave out the face's states in the gap.", "The moments are sizes, for each element's outermost atoms, however deep those lie. Each is within a sphere whose radius is about 0.4 of its atom's shortest bond, so a change in that bond at the face changes the value by that alone.", "The cut breaks 3.8 Cr–F (1.93 Å) and 3.8 In–F (2.49 Å) bonds per nm², for the two new faces together.", "The slab is bare and stoichiometric. A learned potential (PET-OMat) chose its cut and starting positions, from which r²SCAN+U+rVV10 relaxed it, with its middle held. A reconstruction may have been missed.", "The remaining notes are on the crystal's structure and ground state.", "In our tests on five chlorides and bromides, the gap in r²SCAN with a U was up to 1.5 eV too narrow. We have tested no fluoride, whose gap may be several eV too narrow.", "r²SCAN+U+rVV10 can choose the wrong magnetic order, or give one to a crystal that really has none."], "caution": "Some of these results are doubtful; see the notes after them.", "values": {"surface_energy_J_per_m2": 0.52, "ionisation_energy_eV": 5.38, "electron_affinity_eV": 3.61, "ionisation_energy_hse06_eV": 5.51, "electron_affinity_hse06_eV": 3.0, "gap_at_face_eV": 0.8, "filled_surface_states_above_valence_top_eV": 0.3, "empty_surface_states_below_conduction_bottom_eV": 0.67, "tensile_surface_stress_averaged_over_directions_N_per_m": 0.2, "outer_atoms_move_out_from_slab_middle_A": {"F": -0.1}, "moment_within_spheres_of_topmost_atoms_μB": {"Cr": 3.04, "Ti": 0.02}, "their_moment_within_spheres_in_the_crystal_μB": {"Cr": 2.41, "Ti": 0.69}}, "structure": {"cell": {"a": 5.033, "b": 7.09, "c": 5.421, "alpha": 106.63, "beta": 89.7, "gamma": 111.28}, "sites": [["In", "2i", 0.2744, 0.4983, 0.2421], ["Cr", "1d", 0.5, 0, 0], ["Ti", "1b", 0, 0, 0.5], ["F", "2i", 0.2162, 0.7213, 0.9373], ["F", "2i", -0.0047, 0.7203, 0.4334], ["F", "2i", 0.3666, 0.0867, 0.3315], ["F", "2i", 0.2366, 0.0831, 0.8422]], "relaxed_in": "r²SCAN+U+rVV10 (U = 1 eV on Cr and 1.4 eV on Ti)", "starting_structure": "a calculated one from the Alexandria database", "slab": {"atoms": 72, "thickness_A": 19.7, "surface_cell": {"a": 7.05, "b": 7.42, "gamma": 91.7}}}, "ground_state": {"method": "r²SCAN+U+rVV10", "program": "dft", "energy_above_hull_meV_per_atom": 0, "magnetic_order": "antiferromagnetic"}, "notes_on_the_results": {"notes": ["In HSE06 the crystal and the slab may have their open shells in different states, so its band edges are less sure.", "In the slab's middle, the orbitals that have a U started from the crystal's own filling. Near its faces they went on from a thinner slab's, which had started from that too. The free atoms were slightly shaken. Some or all of the outer Cr and Ti ions ended in another filling than the crystal's. The outer ions' other fillings weren't searched, and one may lie lower.", "The remaining notes are on the crystal's structure and ground state.", "The crystal's strongest bonds, judged by their lengths, formed layers before its relaxation, and now form a three-dimensional network."]}, "run_times": {"this_property": ["The learned potential PET-OMat, first guess at the structure, which DFT may not use (24 atoms): 14 s on 4 vCPUs (AMD EPYC).", "The learned potential PET-OMat, screening and relaxations of candidate slabs, 4 runs: from 91 s (at most 96 atoms, 1 face) to 7.9 min (at most 96 atoms, 12 faces) on 16 vCPUs, summing to 17 min.", "r²SCAN+U+rVV10 relaxation in a fixed cell, 13 runs (spin-polarised): from 31 s (24 atoms, 36 k-points, 5 steps) to 11 min (48 atoms, 9 k-points, cell with vacuum, 13 steps) on 16 vCPUs, summing to 39 min.", "r²SCAN+U+rVV10 single point, 17 runs (spin-polarised): from 10 s (24 atoms, 36 k-points) to 4.1 min (72 atoms, 16 k-points, cell with vacuum) on 16 vCPUs, summing to 15 min.", "r²SCAN+U+rVV10 single point with band energies, 5 runs (spin-polarised): from 7 s (24 atoms, 3×3×3 k-mesh, bands at 1 k-point) to 6.8 min (72 atoms, 9 k-points, bands at 20 k-points, cell with vacuum) on 16 vCPUs, summing to 20 min.", "HSE06 single point with band energies (24 atoms, 3×3×3 k-mesh, bands at 3 k-points, spin-polarised): 46 s on 16 vCPUs (AMD EPYC).", "HSE06 single point, 4 runs (48 atoms, spin-polarised, cell with vacuum): from 47 min to 90 min (both of those: 9 k-points) on 16 vCPUs, summing to 5.0 h.", "Together these used 104 vCPU-hours.", "These runs were for 4 cuts of its faces together."]}}